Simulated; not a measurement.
{"formula": "KNbS4", "space_group": "C2/c", "property": "orbital make-up of the electronic states", "method": {"name": "r²SCAN+rVV10, with Löwdin's projections of the states", "program": "our DFT code", "known_error": "In our tests on 61 crystals, our DFT code and VASP agreed within 0.05 eV on a centre and 1 point on a share nine times in ten, but another choice of orbitals often changes a share by 10 to 60% of itself, and typically moves a centre by 0.1 eV, or by 0.3 for an early metal's d and 0.7 for a metal's p."}, "notes": ["Our DFT code projects the states on free atoms' orbitals, made orthogonal by Löwdin's method, and our own script averages over energy, so counts and shares are approximate.", "A shell's centre is the mean energy of the middle 80% of its filled states, over all its element's atoms, and its marks are the means around their 10% and 90% points. Its count includes its share of the bonds, so a formally empty shell has one too.", "Energies are from the valence-band top, and states are counted down to −17 eV. A shell may have gaps between its marks, so its centre is a mean and needn't be a level. Weight in a distant band can pull a mark far out, and the centre too.", "The shares of the highest filled and the lowest empty state are means over any states that are degenerate with them. Those within 0.3 eV can differ, since a flatter band nearby can outweigh that state.", "The rest of the states lies in shells that aren't named, such as most elements' outer s, or in no orbital, as between the atoms. Most metals' empty p shells aren't projected on, so their neighbours' counts and shares take in part of that weight."], "caution": "The crystal's structure or ground state is in some doubt; see the notes after the results.", "structure": {"cell": {"a": 7.741, "b": 12.34, "c": 6.576, "beta": 93}, "sites": [["K", "4e", 0, 0.1337, 0.25], ["Nb", "4e", 0, 0.5604, 0.25], ["S", "8f", 0.1017, 0.2636, 0.6548], ["S", "8f", 0.2112, 0.5123, 0.5131]], "relaxed_in": "r²SCAN+rVV10", "starting_structure": "a calculated one from the Alexandria database"}, "values": {"filled_shells": {"K 3p": {"electrons_per_atom": 6.0, "centre_eV": -13.08, "lower_mark_eV": -13.2, "upper_mark_eV": -12.8}, "Nb 4d": {"electrons_per_atom": 3.8, "centre_eV": null, "lower_mark_eV": null, "upper_mark_eV": -1.2}, "S 3p": {"electrons_per_atom": 4.5, "centre_eV": -2.53, "lower_mark_eV": -4.8, "upper_mark_eV": -0.4}}, "shares_within_0.3_eV_of_the_valence_band_top_percent": {"S 3p": 92, "Nb 4d": 6, "the rest": 2}, "shares_within_0.3_eV_of_the_conduction_band_bottom_percent": {"Nb 4d": 60, "S 3p": 31, "the rest": 9}, "shares_of_the_highest_filled_state_percent": {"S 3p": 94, "Nb 4d": 4, "the rest": 2}, "shares_of_the_lowest_empty_state_percent": {"Nb 4d": 64, "S 3p": 21, "the rest": 15}}, "ground_state": {"method": "r²SCAN+rVV10", "program": "our DFT code", "energy_above_hull_meV_per_atom": 62, "magnetic_order": "none"}, "notes_on_the_results": {"notes": ["Part of Nb 4d lies far down, among the s bands, which pull its lower mark down to −9.6 eV, and can pull its centre too, which comes out at −3.50 eV, so neither is given as a value.", "The highest energy at which K 3p holds most of the states is −12.99 eV, and the next band begins 0.35 eV above that.", "The remaining notes are on the crystal's structure and ground state.", "At its size, the gap in r²SCAN+rVV10 is typically 20 to 40% too narrow, by our tests, and can be under half the real one."]}, "run_times": {"this_property": ["Our DFT code, r²SCAN+rVV10 single point with density of states (12 atoms, 4×4×4 k-mesh, 9×9×9 k-mesh for the density of states): 35 s on 16 vCPUs (Intel Xeon)."]}}